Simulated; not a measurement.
{"material": "amorphous SiO₂/largely crystalline HfO₂ with an oxide layer of 75% Ge and 25% Ba", "family": "dipole layers between amorphous silica and largely crystalline hafnia", "design": {"dopant": "Ba", "codopant": "Ge", "share": 75}, "added_cations_1e14_per_cm2": {"Ba": 1.81, "Ge": 5.44}, "method": "Learned potentials made this structure. NEP89 quenched the two films, and PET-MAD relaxed them, and then, with every mass set to 25 u, melted the middle of the stack at 5000 K, held it at 3200 K for 4.5 ps, cooled it to 1400 K in 9 ps and then to 100 K, and relaxed it. r²SCAN at 500 eV (PAW, Γ point, dipole correction) then relaxed it for up to 12 steps, towards 0.12 eV/Å. Atoms tagged 0 stayed where the potentials put them, and those tagged 2 moved as one body. The undoped stacks' and crystalline oxides' values were calculated beforehand in the DFT code, with the same PAW files. A threshold shift is the vacuum step of a blank, which is the same stack with a layer of HfO₂, less this stack's.", "check_against_measurements": "This method missed its check: for six elements, differences between mean shifts were 0.32 V off, where 0.25 was allowed and predicting no change gives 0.44. That supports a large change's direction, and not its size. The other quantities are unchecked. No measured shift was compared for Ba. No measured shift was compared for Ge.", "limits": "There is no silicon channel, gate metal or fixed charge, and the layer was put at the interface by hand. The potentials have no explicit long-range electrostatics. PET-MAD's energies favour large dipoles more than r²SCAN's do, so it probably exaggerates differences between layers. The slab's free faces can set its gap. The melt's height is fixed by an assumed volume for each oxide, which the added thickness mostly repeats.", "note": "This is one small glass. Its step scatters from glass to glass by 0.6 to 1.2 V, depending on the layer, so only the mean of many is a prediction. A state's shares are as the DFT code divides it among the atoms, and another division would give other shares.", "zero_of_the_shifts": "The blank only adds HfO₂ to HfO₂, which should shift nothing, yet its vacuum step lies 0.26 ± 0.05 V from that of the stack with no layer, for an unknown cause. So the zero of these shifts is unsure by about that much, and those from the blank were mostly more negative than the measured ones.", "threshold_shift_of_all_cells_V": {"mean": -0.513, "standard_error": 0.077, "cells": 126, "mean_from_the_stack_with_no_layer": -0.243}, "r2SCAN": {"vacuum_step_hafnia_less_silica_eV": -0.52, "slab_gap_eV": 3.676, "highest_filled_state_shares": {"O": 0.95, "Si": 0.0, "Hf": 0.04, "Ge": 0.0, "Ba": 0.0}, "lowest_empty_state_shares": {"O": 0.64, "Si": 0.09, "Hf": 0.05, "Ge": 0.2, "Ba": 0.02}, "threshold_shift_V": -0.57, "largest_force_left_eV_per_angstrom": 0.076, "dopants": {"Ba": {"effective_coordination_number": 5.74, "oxygen_bond_angstrom": 2.714, "share_of_its_oxygens_on_Si": 0.33, "share_of_its_oxygens_on_Hf": 0.42}, "Ge": {"effective_coordination_number": 4.09, "oxygen_bond_angstrom": 1.767, "share_of_its_oxygens_on_Si": 0.3, "share_of_its_oxygens_on_Hf": 0.45}}, "Si_O_Si_bridges": 43, "oxygens_on_one_Si": 10, "O_O_bonds": 0}, "structure_from_the_learned_potentials": {"cell_angstrom": [10.5, 10.5, 30.0], "elements": "O O O Si O O Si Si O O O O O O Si O O Si Si O O O Si O O Si Si Si Si O O O Si Si O O O O O O O O O Si O Si O O O O O O Si Si Si O Si O Si O Si O O Si O Si Si O O O O O O O Hf Hf O O O Hf O O O Hf O Hf Hf O O O O Hf O Hf O O Hf O Hf O Hf O O Hf O Hf O O O O O O Hf O O O O Hf Hf Hf O O O O O Hf O Hf O O O Hf Hf Hf O O Hf O Hf O O O O O O Ge Ge O Ge O O Ge O Ge O Ba O O O O O O O Ge Ba O", "tags": "0101010001001100011110011111000000101000011100110011001110000000111100112121111221111222211111112111122221221222211122112221111212112112212211211111111111111111111111", "positions_angstrom": [[1.491, 1.993, 9.11], [2.178, 4.362, 10.41], [9.067, 2.102, 5.604], [4.789, 9.102, 12.083], [9.126, 8.83, 7.762], [1.082, 8.724, 13.19], [10.117, 4.784, 8.486], [3.852, 3.66, 6.773], [1.049, 8.034, 7.829], [4.74, 8.549, 10.563], [8.272, 7.332, 5.761], [5.706, 0.946, 8.331], [7.312, 2.266, 9.886], [0.232, 10.143, 9.424], [5.2, 6.271, 7.388], [8.322, 10.027, 5.566], [3.523, 3.583, 8.333], [0.59, 1.067, 10.138], [4.003, 6.827, 16.309], [7.482, 5.607, 18.692], [8.919, 9.317, 12.19], [2.605, 4.09, 5.861], [10.39, 8.672, 8.764], [1.462, 0.843, 11.496], [8.568, 6.315, 11.843], [8.278, 2.354, 11.176], [7.602, 10.155, 11.759], [7.666, 5.19, 12.63], [1.323, 4.971, 6.235], [8.034, 4.657, 5.958], [4.728, 7.453, 6.382], [4.507, 6.543, 8.835], [7.152, 0.854, 9.082], [3.943, 8.838, 6.678], [2.564, 7.123, 10.301], [4.949, 4.838, 6.683], [9.919, 4.94, 10.057], [9.481, 3.463, 7.782], [6.614, 1.457, 5.885], [8.233, 0.871, 7.863], [0.058, 4.29, 5.496], [7.414, 10.146, 10.126], [1.394, 3.553, 16.419], [3.798, 7.828, 9.482], [1.112, 4.947, 7.863], [1.286, 8.006, 6.216], [9.794, 1.948, 10.683], [3.56, 2.146, 10.705], [4.82, 10.1, 6.251], [6.773, 6.34, 7.649], [8.1, 3.773, 11.924], [10.062, 7.647, 10.006], [9.26, 3.594, 6.165], [5.319, 1.043, 6.741], [2.715, 3.018, 9.613], [4.269, 5.696, 15.016], [2.995, 1.27, 12.009], [9.29, 6.03, 7.846], [9.034, 8.709, 6.137], [0.013, 8.662, 5.488], [8.076, 6.075, 6.765], [2.578, 8.879, 5.827], [1.52, 6.485, 5.738], [8.101, 0.973, 6.24], [6.307, 9.522, 12.442], [2.254, 5.792, 11.184], [9.91, 6.333, 10.929], [0.759, 6.067, 11.839], [3.565, 8.89, 8.257], [4.25, 2.17, 6.345], [2.916, 2.117, 13.348], [7.767, 1.209, 12.215], [6.969, 5.424, 23.806], [6.664, 3.876, 16.418], [4.257, 5.661, 23.906], [4.609, 9.098, 20.193], [8.342, 7.626, 19.657], [4.704, 4.191, 18.456], [9.963, 0.729, 13.94], [4.373, 1.758, 23.945], [8.281, 0.309, 23.948], [0.301, 9.224, 18.561], [3.085, 3.712, 20.704], [1.682, 0.44, 19.018], [8.24, 2.26, 18.188], [7.038, 7.351, 23.119], [1.475, 3.617, 22.336], [5.335, 7.374, 24.338], [0.054, 3.541, 23.925], [8.19, 8.784, 17.274], [5.499, 7.156, 16.765], [4.2, 5.305, 20.063], [3.065, 6.367, 17.59], [9.25, 5.827, 20.024], [8.291, 1.407, 21.631], [5.391, 0.424, 20.646], [9.631, 9.132, 23.741], [2.631, 6.522, 20.508], [6.77, 7.511, 18.266], [7.489, 0.65, 15.908], [9.358, 1.977, 19.9], [8.097, 8.109, 24.512], [8.384, 6.234, 21.975], [9.247, 5.161, 23.499], [5.764, 2.008, 22.512], [4.287, 2.076, 19.812], [2.787, 2.168, 22.863], [4.967, 5.448, 22.091], [8.659, 3.878, 20.191], [2.403, 5.074, 23.343], [3.052, 0.05, 24.105], [8.556, 9.065, 22.03], [6.459, 3.93, 22.357], [9.214, 5.03, 16.706], [3.327, 9.256, 21.829], [5.939, 3.687, 20.452], [10.33, 6.821, 23.985], [4.246, 8.988, 23.575], [1.272, 7.613, 14.909], [7.178, 0.409, 17.911], [4.704, 3.708, 24.42], [5.565, 0.069, 24.065], [8.092, 3.348, 23.404], [10.159, 0.297, 16.642], [9.812, 8.631, 15.002], [9.589, 9.083, 20.273], [3.112, 7.937, 15.518], [9.458, 1.853, 23.282], [5.786, 1.798, 18.337], [0.279, 0.403, 23.893], [2.906, 9.035, 19.06], [6.834, 3.705, 18.534], [6.901, 0.168, 22.439], [1.68, 7.383, 18.852], [0.5, 1.974, 18.901], [2.95, 7.401, 23.801], [1.76, 0.272, 22.372], [0.674, 7.765, 16.824], [1.366, 6.879, 22.594], [5.871, 8.822, 22.172], [0.24, 2.157, 21.72], [0.136, 5.16, 21.858], [0.908, 8.848, 22.708], [0.498, 10.422, 20.753], [0.26, 7.358, 20.505], [9.886, 9.035, 16.91], [4.6, 6.182, 13.35], [5.952, 9.395, 18.569], [8.156, 4.181, 15.637], [2.758, 0.962, 20.631], [4.44, 7.897, 13.11], [0.48, 4.947, 16.79], [0.412, 5.651, 18.48], [9.096, 1.093, 15.469], [0.86, 5.724, 15.123], [0.821, 3.44, 13.639], [8.504, 0.072, 19.41], [6.071, 5.544, 12.605], [3.214, 1.473, 18.226], [3.834, 10.385, 12.185], [3.225, 5.535, 12.46], [8.137, 5.14, 14.164], [9.15, 2.809, 15.121], [10.088, 9.54, 13.473], [3.917, 3.002, 16.24], [5.31, 7.166, 19.766]]}, "structure_after_r2SCAN": {"cell_angstrom": [10.5, 10.5, 30.0], "elements": "O O O Si O O Si Si O O O O O O Si O O Si Si O O O Si O O Si Si Si Si O O O Si Si O O O O O O O O O Si O Si O O O O O O Si Si Si O Si O Si O Si O O Si O Si Si O O O O O O O Hf Hf O O O Hf O O O Hf O Hf Hf O O O O Hf O Hf O O Hf O Hf O Hf O O Hf O Hf O O O O O O Hf O O O O Hf Hf Hf O O O O O Hf O Hf O O O Hf Hf Hf O O Hf O Hf O O O O O O Ge Ge O Ge O O Ge O Ge O Ba O O O O O O O Ge Ba O", "tags": "0101010001001100011110011111000000101000011100110011001110000000111100112121111221111222211111112111122221221222211122112221111212112112212211211111111111111111111111", "positions_angstrom": [[1.491, 1.993, 9.11], [2.199, 4.354, 10.418], [9.067, 2.102, 5.604], [4.901, 9.083, 12.033], [9.126, 8.83, 7.762], [1.287, 8.78, 12.994], [10.117, 4.784, 8.486], [3.852, 3.66, 6.773], [1.049, 8.034, 7.829], [4.811, 8.565, 10.502], [8.272, 7.332, 5.761], [5.706, 0.946, 8.331], [7.347, 2.249, 9.901], [0.251, 10.136, 9.412], [5.2, 6.271, 7.388], [8.322, 10.027, 5.566], [3.523, 3.583, 8.333], [0.627, 1.046, 10.144], [4.216, 6.922, 16.203], [7.711, 5.807, 18.438], [9.064, 9.332, 12.065], [2.605, 4.09, 5.861], [10.39, 8.672, 8.764], [1.568, 0.792, 11.447], [8.553, 6.323, 11.722], [8.318, 2.321, 11.196], [7.693, 10.109, 11.716], [7.726, 5.195, 12.572], [1.323, 4.971, 6.235], [8.034, 4.657, 5.958], [4.728, 7.453, 6.382], [4.507, 6.543, 8.835], [7.152, 0.854, 9.082], [3.943, 8.838, 6.678], [2.596, 7.135, 10.306], [4.949, 4.838, 6.683], [9.956, 4.92, 10.053], [9.481, 3.463, 7.782], [6.614, 1.457, 5.885], [8.233, 0.871, 7.863], [0.058, 4.29, 5.496], [7.432, 10.128, 10.092], [1.699, 3.661, 16.21], [3.821, 7.838, 9.481], [1.112, 4.947, 7.863], [1.286, 8.006, 6.216], [9.832, 1.902, 10.702], [3.615, 2.133, 10.646], [4.82, 10.1, 6.251], [6.773, 6.34, 7.649], [8.154, 3.746, 11.933], [10.096, 7.634, 9.981], [9.26, 3.594, 6.165], [5.319, 1.043, 6.741], [2.722, 3.01, 9.609], [4.384, 5.719, 14.964], [3.099, 1.244, 11.958], [9.29, 6.03, 7.846], [9.034, 8.709, 6.137], [0.013, 8.662, 5.488], [8.076, 6.075, 6.765], [2.578, 8.879, 5.827], [1.52, 6.485, 5.738], [8.101, 0.973, 6.24], [6.44, 9.397, 12.403], [2.284, 5.797, 11.173], [9.938, 6.328, 10.903], [0.784, 6.074, 11.816], [3.565, 8.89, 8.257], [4.25, 2.17, 6.345], [3.056, 2.098, 13.287], [7.784, 1.16, 12.203], [7.193, 5.666, 23.55], [6.867, 4.021, 16.21], [4.481, 5.903, 23.649], [4.839, 9.324, 19.956], [8.568, 7.837, 19.409], [4.906, 4.341, 18.212], [10.132, 0.812, 13.682], [4.598, 2.0, 23.689], [8.505, 0.551, 23.691], [0.513, 9.452, 18.32], [3.294, 3.956, 20.446], [1.905, 0.652, 18.774], [8.453, 2.45, 17.944], [7.263, 7.593, 22.863], [1.699, 3.859, 22.08], [5.56, 7.616, 24.082], [0.279, 3.783, 23.669], [8.403, 8.962, 17.038], [5.734, 7.279, 16.536], [4.399, 5.532, 19.791], [3.343, 6.527, 17.541], [9.459, 6.031, 19.793], [8.518, 1.64, 21.38], [5.625, 0.653, 20.378], [9.856, 9.373, 23.484], [2.847, 6.764, 20.334], [6.986, 7.707, 18.044], [7.645, 0.806, 15.659], [9.592, 2.173, 19.651], [8.322, 8.351, 24.256], [8.608, 6.476, 21.718], [9.472, 5.402, 23.243], [5.988, 2.249, 22.256], [4.497, 2.312, 19.554], [3.012, 2.409, 22.607], [5.192, 5.69, 21.834], [8.871, 4.079, 19.954], [2.627, 5.315, 23.086], [3.276, 0.292, 23.848], [8.78, 9.306, 21.774], [6.683, 4.171, 22.101], [9.494, 5.029, 16.574], [3.549, 9.517, 21.578], [6.139, 3.914, 20.206], [10.555, 7.062, 23.729], [4.471, 9.23, 23.319], [1.489, 7.712, 14.759], [7.381, 0.602, 17.682], [4.929, 3.95, 24.164], [5.789, 0.31, 23.809], [8.316, 3.59, 23.148], [10.352, 0.46, 16.366], [10.028, 8.737, 14.815], [9.805, 9.303, 20.032], [3.321, 8.021, 15.405], [9.683, 2.095, 23.026], [5.999, 1.998, 18.079], [0.504, 0.645, 23.636], [3.118, 9.243, 18.835], [7.054, 3.9, 18.316], [7.125, 0.41, 22.183], [1.898, 7.601, 18.678], [0.72, 2.185, 18.624], [3.174, 7.643, 23.545], [1.985, 0.513, 22.116], [0.9, 7.934, 16.646], [1.591, 7.12, 22.337], [6.096, 9.064, 21.916], [0.471, 2.395, 21.465], [0.35, 5.391, 21.59], [1.133, 9.089, 22.452], [0.692, 10.674, 20.496], [0.474, 7.584, 20.259], [10.1, 9.203, 16.693], [4.678, 6.162, 13.293], [6.155, 9.593, 18.314], [8.392, 4.277, 15.488], [2.973, 1.207, 20.375], [4.494, 7.861, 13.004], [0.761, 5.015, 16.664], [0.679, 5.808, 18.294], [9.257, 1.203, 15.2], [1.083, 5.841, 15.011], [1.066, 3.562, 13.588], [8.71, 0.277, 19.168], [6.113, 5.46, 12.551], [3.444, 1.64, 17.971], [3.998, 10.401, 12.143], [3.264, 5.528, 12.44], [8.293, 5.294, 14.062], [9.325, 2.917, 14.844], [10.302, 9.612, 13.28], [4.249, 2.984, 15.979], [5.538, 7.384, 19.535]]}, "run_times": ["melt and quench of 2 cells with the learned potential PET-MAD, 64 runs (166 atoms): 2,185 to 6,612 s each on 4 vCPUs (AMD EPYC, Intel Xeon).", "r²SCAN relaxation, 128 runs (166 atoms): 106 to 1,053 s each on 16 vCPUs (AMD EPYC, Intel Xeon).", "HSE06 single point, 4 runs (166 atoms): 388 to 528 s each on 16 vCPUs (AMD EPYC)."]}